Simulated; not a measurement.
{"formula": "RbZnInI4", "space_group": "P2_1/m", "property": "relaxed structure and formation energy", "method": {"name": "r²SCAN+rVV10", "program": "our DFT code"}, "notes": ["The values with spin–orbit coupling rest on a further run, with no atom moved. All the others leave it out. In our tests on six compounds, our DFT code and VASP differed by 0.01 eV per atom on average in the coupling's effect on the formation energy.", "The hull is built from a list of measured and predicted phases of these elements, in the same method. Most of those were relaxed by a learned potential and then loosely by DFT, which in a few left the potential's cell as it was.", "A label such as I1 counts that element's sites, in the structure's order.", "The formation energy is relative to bcc Rb, hcp Zn, fcc In and solid I₂.", "Our list of phases has no other structure of this formula, so none was compared.", "The gap of a halide in r²SCAN+rVV10 is typically 25 to 35% too narrow, by our tests.", "With spin–orbit coupling a gap in r²SCAN+rVV10 is usually too narrow, so it needn't be nearer the real one than the gap without."], "structure": {"cell": {"a": 7.558, "b": 7.926, "c": 9.888, "beta": 109.14}, "sites": [["Rb", "2e", 0.1985, 0.25, 0.0392], ["Zn", "2e", 0.7873, 0.25, 0.2177], ["In", "2e", 0.2664, 0.25, 0.5739], ["I", "2e", 0.5714, 0.25, 0.3729], ["I", "2e", 0.6291, 0.25, 0.9397], ["I", "4f", 0.0208, 0.5053, 0.2896]], "relaxed_in": "r²SCAN+rVV10", "before_relaxation": {"source": "a calculated one from the Alexandria database", "space_group": "P2_1/m", "cell": {"a": 7.926, "b": 8.17, "c": 10.096, "beta": 106.99}, "sites": [["Rb", "2e", 0.2163, 0.25, 0.0449], ["Zn", "2e", 0.7803, 0.25, 0.2154], ["In", "2e", 0.2409, 0.25, 0.5471], ["I", "2e", 0.5718, 0.25, 0.3746], ["I", "2e", 0.6351, 0.25, 0.9467], ["I", "4f", 0.0036, 0.5024, 0.2826]]}}, "values": {"formation_energy_eV_per_atom": -0.927, "energy_above_hull_meV_per_atom": 17, "cohesive_energy_eV_per_atom": 2.49, "band_gap_eV": 3.0, "gap_is_direct": false, "least_direct_gap_eV": 3.26, "density_g_per_cm3": 4.59, "volume_Å3_per_atom": 39.97, "magnetic_order": "none", "formation_energy_with_spin_orbit_eV_per_atom": -0.911, "band_gap_with_spin_orbit_eV": 2.88, "least_direct_gap_with_spin_orbit_eV": 3.02, "dimensions_of_bonding": 3, "is_polar": false, "nearest_neighbours_Å": {"Zn–I": 2.58, "In–I": 3.47, "Rb–I": 3.57}, "neighbours": {"Rb": "9 I at 3.57 to 4.16 Å and 1 Zn at 4.05 Å", "Zn": "4 I (1 at 2.58, 1 at 2.61 and 2 at 2.63 Å) [ZnI₄ tetrahedron, angles 101 to 118°]", "In": "8 I at 3.47 to 4.13 Å and 1 Zn at 4.14 Å", "I1": "1 Zn at 2.58 Å, 3 In (1 at 3.50 and 2 at 4.13 Å) and 1 Rb at 3.57 Å", "I2": "1 Zn at 2.61 Å, 4 Rb (1 at 3.70, 1 at 4.09 and 2 at 4.16 Å) and 1 In at 3.75 Å", "I3": "1 Zn at 2.63 Å, 2 In at 3.47 and 3.50 Å and 2 Rb at 3.68 and 3.77 Å"}, "lowest_mixture_of_other_formulas": [{"formula": "Rb2ZnI4", "space_group": "P2_1/m", "share_of_atoms": 0.5, "formation_energy_eV_per_atom": -1.3, "structure_is_from": "the Materials Project"}, {"formula": "InI", "space_group": "Cmcm", "share_of_atoms": 0.286, "formation_energy_eV_per_atom": -0.522, "structure_is_from": "the Materials Project"}, {"formula": "ZnI2", "space_group": "I4_1/acd", "share_of_atoms": 0.214, "formation_energy_eV_per_atom": -0.673, "structure_is_from": "the Materials Project"}], "energy_above_that_mixture_meV_per_atom": 17}, "notes_on_the_results": {"notes": ["DFT reaches this structure both by itself and after a learned potential has taken the relaxation's first steps. No distortion of lower symmetry was looked for, except any that an order of spins or orbitals brings, so the crystal may be unstable against one.", "Through its 4 I, Zn shares edges with 3 In, and corners with 2 In. Through its 8 I, In shares edges with 3 Zn and 4 In, and corners with 2 Zn and 2 In. That count leaves out Rb.", "No moments survive from a start with parallel spins.", "The band gap is indirect, from a point near k = (0, 0.38, 0.5) to the zone-boundary point k = (0.5, 0, −0.5). The least direct gap lies at a point near k = (0.19, 0.04, 0.06). Here k is in the reciprocal axes of the conventional cell."], "on_the_method": {"known_error": "On compounds with a large volume per atom in our tests, it missed measured formation enthalpies by 0.06 eV per atom and volumes by 1.7% on average. Its competing phases and elements may have used any of our builds. Put on one zero, their energies agreed within 0.13 meV per atom in nine of ten, but about one magnetic run in fifty ended in another state."}}, "run_times": {"relaxation_and_ground_state": ["The learned potential PET-MAD, first guess at the structure, which DFT may not use (14 atoms): 18 s on 4 vCPUs (Intel Xeon).", "Our DFT code, r²SCAN+rVV10 single point, 2 runs (14 atoms, 3×3×3 k-mesh, spin-polarised): 7 to 9 s each on 16 vCPUs.", "Our DFT code, r²SCAN+rVV10 single point (14 atoms, 18 k-points): 24 s on 4 vCPUs (Intel Xeon).", "Our DFT code, r²SCAN+rVV10 relaxation, 4 runs (14 atoms): from 9 s (72 k-points, 2 steps) to 17 s (12 k-points, 5 steps) on 16 vCPUs, summing to 51 s.", "Our DFT code, r²SCAN+rVV10 single point with band energies, 2 runs (14 atoms, 3×3×3 k-mesh): 19 s (bands at 35 k-points) and 22 s (bands at 56 k-points) on 16 vCPUs (Intel Xeon).", "Our DFT code, r²SCAN+rVV10+SOC single point with band energies, 2 runs (14 atoms, 18 k-points): 14 s (with a search for the band edges over many further k-points) and 47 s (bands at 16 k-points) on 16 vCPUs.", "Together these used 48 vCPU-minutes."]}}